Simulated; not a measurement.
{"material": "a (001) superlattice of perovskite BaTiO₃ and CaTiO₃, with 1 and 1 planes of cations in turn, stress-free", "wanted": "its permittivity, soft modes and gap, as a capacitor's dielectric", "series": ["a (001) superlattice of perovskite BaTiO₃ and another oxide, with 1 and 1 planes of cations in turn, stress-free: that oxide changes", "a (hkl) superlattice of perovskite BaTiO₃ and CaTiO₃, with 1 and 1 planes of cations in turn, stress-free: the layers' plane changes"], "method": "Plane-wave PAW DFT in VASP 6.6.1 (a patched build, r10 and r13), at 0 K and without spin, in a neutral periodic cell, Ba₄Ca₄Ti₈O₂₄. It has a cutoff of 600 eV, mostly the GW potentials, a correction for Pulay stress, and 8 k-points, moved a quarter of a step off Γ. The learned potential PET-MAD searched for distortions from 34 shaken starts, and PBEsol relaxed its lowest 3 minima and went on from the lowest. Each functional relaxed the atoms and the lattice itself, and went on downhill wherever a vibration at Γ was unstable, alone or with a strain, whose stiffness was taken from the learned potential. So only distortions with this cell's period were tried. PBEsol had put another form of the perovskite cell, with 1.2% less volume, within 3 meV per formula unit of its own, so r²SCAN+rVV10 and the LDA then relaxed it too. Each functional's values are for the lowest minimum of this phase that it reached, to within 0.5 meV per formula unit, and any force constants that it takes from PBEsol are for PBEsol's own relaxation of that form or of its start. Force constants are by central differences: along all 117 directions in PBEsol, and along the soft and polar ones (18 in r²SCAN+rVV10 and 16 in the LDA) in the others, with PBEsol's between the rest. Optical permittivities and Born charges are by perturbation theory, which VASP doesn't have for meta-GGAs. So each permittivity that is labelled r²SCAN+rVV10 has that functional's structure and forces, but PBEsol's optical part and Born charges on that structure. For fields of 1 MV/cm, the atoms are relaxed at fixed strain under the field's forces on their zero-field Born charges, with the symmetry that the field leaves. Gaps are on a finer mesh through Γ. A hybrid's is for the r²SCAN+rVV10 structure, as PBEsol's gap there plus the hybrid's change from it on a coarse mesh. The dielectric-dependent hybrid is PBE0 with its share of exact exchange set to 1 over PBEsol's mean optical permittivity there.", "definitions": "Permittivities are relative and at fixed strain, for one domain with classical ions at 0 K, and have no part from moving walls, hopping defects or carriers. a, b and c are the conventional axes of the ideal perovskite structure, as this cell deforms them. Where it shears them, values along a, b and c are along the three perpendicular directions that lie nearest to them. A mean is a third of the trace. A numerical range is for every force constant being 0.1 eV/Å² stiffer or softer, and a permittivity is given as over a value where a direction that carries a dipole is too flat to resolve. The permittivity between two fields is the change in electric displacement over the change in field, each applied to the relaxed cell. An axis's soft mode is the lowest transverse vibration that gives at least a tenth of the ions' permittivity along it, or else the one that gives most. Where several give about a tenth, a slight change in the forces can change which that is. A negative frequency is an imaginary one. A polar distortion is one that allows a polarisation which the ions on their ideal sites wouldn't, and may be only a dopant's off-centring. Shifts are from the nearest ideal sites, less the anions' mean shift. Their polarisation has no part from the electrons, and includes that of the atoms that move around a dopant or vacancy, which isn't ferroelectricity. Space groups hold within 0.012 Å, and coordinations are Hoppe's effective ones. A cell's framework is the bonds of the cations on Ti's sites, up to 1.3 times each one's mean length. The cell counts as its phase while it keeps most of the ideal framework's bonds, gains few others, and keeps roughly its shape, so it may be tilted, distorted, or rebuilt around a dopant.", "known_errors": ["Against measurements, where the first method is judged by marks that were set beforehand. In these checks alone, a cell with any polar distortion counts as having a 1/ε of 0, since none of the measured crystals is ferroelectric.", "1/ε of titanates and KTaO₃ at room temperature, in r²SCAN+rVV10, PBEsol and the LDA: 5 values are off by a mean 46%, 61% and 32%, or with signs −43%, −61% and −12% (mark 20%). That misses. Scored again afterwards, with each polar cell's own permittivity: 5 values are off by a mean 36%, 42% and 32%, or with signs −33%, −41% and −12%.", "1/ε of rutile, titanates and BaZrO₃ under 50 K, in r²SCAN+rVV10, PBEsol and the LDA: 6 values are off by a mean 32%, 49% and 31%, or with signs −27%, −49% and −2.7% (mark 20%). That misses.", "1/ε between undoped oxides or their axes, in r²SCAN+rVV10, PBEsol and the LDA: 20 changes are off by 23%, 24% and 26% of their mean size (mark 50%); the sign is right in 20, 20 and 20 of 20 (mark 80%). That passes. Scored again afterwards, with each polar cell's own permittivity: 20 changes are off by 24%, 26% and 26% of their mean size; the sign is right in 20, 19 and 20 of 20.", "Whether a crystal, alloy or strained film is ferroelectric when cold, in r²SCAN+rVV10, PBEsol and the LDA: it's right in 17, 15 and 17 of 19 (mark 80%). That passes.", "SrTiO₃'s permittivity between ±1 MV/cm at room temperature, from a fit that is probably extrapolated, and which of two directions in rutile a field lowers more, in r²SCAN+rVV10, PBEsol and the LDA: 1 value is off by 39%, 54% and 17%, or with signs 39%, 54% and 17% (mark 30%); the sign is right in 1, 1 and 1 of 1 (mark 100%). That misses.", "Undoped oxides' soft modes at room temperature, in r²SCAN+rVV10, PBEsol and the LDA: 11 values are off by a mean 17%, 27% and 15%, or with signs −14%, −27% and −9% (mark 15%). That misses.", "Undoped oxides' lattice constants at room temperature, in r²SCAN+rVV10, PBEsol and the LDA: 12 values are off by a mean 0.2%, 0.3% and 1.2%, or with signs −0.2%, −0.3% and −1.2% (mark 0.5%). That passes.", "Undoped oxides' optical permittivity, which for the first method is PBEsol's on its structure, in r²SCAN+rVV10, PBEsol and the LDA: 7 values are off by a mean 15%, 16% and 15%, or with signs 15%, 16% and 15% (mark 10%). That misses.", "Undoped oxides' gaps, mostly optical ones, in HSE06, the dielectric-dependent hybrid, r²SCAN+rVV10, PBEsol and the LDA: 18 values are off by a mean 8%, 6%, 29%, 42% and 40%, or with signs −2.6%, 3.0%, −29%, −42% and −40% (mark 10%); 11 changes are off by 38%, 20%, 38%, 48% and 43% of their mean size (mark 50%); the sign is right in 10, 11, 10, 9 and 10 of 11 (mark 80%). That passes.", "No superlattice has a check against measurements.", "A ferroelectric cell's permittivity is that of one frozen domain. So a dopant or strain that makes it more polar can lower it here, and yet raise it at room temperature, by bringing the Curie point nearer. No such permittivity has a check against measurements.", "A finer k-mesh moved a soft mode's force constant by up to 0.1 eV/Å² in rutile, anatase and SrTiO₃, which is about 3% of a permittivity of 100, and 30% of one of 1,000. Equivalent axes can differ by as much. Four cases were repeated whole on finer meshes, which moved their gaps by under 1%.", "In the first 63 repeats in Quantum ESPRESSO, with other potentials, PBEsol's 1/ε differed by a median 3%. Soft crystals differed more: KTaO₃'s permittivity was about 330 here and 2,500 there, and BaO's 109 and 75.", "The learned potential slightly favours polar forms. Of the first 135 cells that were searched again from another seed, two ended lower, by 1 and 4 meV per formula unit. "], "doubts": ["Some of these results are doubtful; see the notes after them."], "static_permittivity_normal_to_the_layers": {"r²SCAN+rVV10": 131, "PBEsol": 110, "LDA": 590}, "static_permittivity_along_a_b_c": {"r²SCAN+rVV10": [26.3, 123, 131], "PBEsol": [24.0, 101, 110], "LDA": [70.0, 70.0, 590]}, "mean_static_permittivity": {"r²SCAN+rVV10": 93.2, "PBEsol": 78.3, "LDA": 244}, "principal_static_permittivities": {"r²SCAN+rVV10": [26.3, 123, 131], "PBEsol": [24.0, 101, 110], "LDA": [50.5, 89.1, 590]}, "optical_permittivity_along_a_b_c": {"PBEsol on the r²SCAN+rVV10 structure": [5.41, 6.1, 6.09], "PBEsol": [5.33, 6.03, 6.01], "LDA": [6.09, 6.09, 6.27]}, "normal to the layers": {"static_permittivity's_numerical_range": {"r²SCAN+rVV10": [124, 138], "PBEsol": [105, 115], "LDA": [294, "no upper bound"]}, "permittivity_between_fields_of_±1_MV_per_cm": {"r²SCAN+rVV10": 115, "PBEsol": 101, "LDA": 200}, "polarisation_gained_in_each_field_uC_per_cm2": {"r²SCAN+rVV10": [10.08, 10.08], "PBEsol": [8.88, 8.88], "LDA": [22.33, 12.85]}, "energy_stored_in_each_field_J_per_cm3": {"r²SCAN+rVV10": [4.71, 4.71], "PBEsol": [4.25, 4.25], "LDA": [5.22, 4.81]}}, "soft_mode_along_a_b_c_per_cm": {"r²SCAN+rVV10": [170, 121, 128], "PBEsol": [172, 150, 133], "LDA": [83, 83, 29]}, "its_share_of_the_ions'_permittivity": {"r²SCAN+rVV10": [0.52, 0.27, 0.79], "PBEsol": [0.51, 0.71, 0.56], "LDA": [0.23, 0.23, 0.8]}, "the_cell's_lowest_and_highest_optical_vibration_per_cm": {"PBEsol": [9, 823]}, "gap_eV": {"r²SCAN+rVV10": 2.4, "PBEsol": 2.02, "LDA": 2.27, "HSE06": 3.53, "dielectric-dependent hybrid": 3.54}, "dielectric-dependent_hybrid's_share_of_exact_exchange": 0.17, "space_group": {"r²SCAN+rVV10": "Pmm2, with a polar distortion", "PBEsol": "Pmm2, with a polar distortion", "LDA": "Pc, with a polar distortion"}, "a_b_c_A": {"r²SCAN+rVV10": [4.034, 3.89, 3.885], "PBEsol": [4.049, 3.878, 3.874], "LDA": [3.891, 3.891, 3.845]}, "angles_deg": {"r²SCAN+rVV10": [90.0, 90.0, 90.0], "PBEsol": [90.0, 90.0, 90.0], "LDA": [90.0, 90.0, 90.3]}, "volume_per_formula_unit_A3": {"r²SCAN+rVV10": 60.96, "PBEsol": 60.84, "LDA": 58.22}, "mean_polar_shift_of_Ti_along_a_b_c_A": {"r²SCAN+rVV10": [-0.205, 0.0, 0.0], "PBEsol": [-0.225, 0.0, 0.0], "LDA": [-0.1, 0.1, -0.018]}, "polarisation_of_the_ions'_shifts_by_formal_charges_uC_per_cm2": {"r²SCAN+rVV10": 35.7, "PBEsol": 40.3, "LDA": 25.4}, "mean_angle_at_the_anions_that_join_octahedra_deg": {"r²SCAN+rVV10": 170.7, "PBEsol": 169.9, "LDA": 167.0}, "what_explains_them_in_r²SCAN+rVV10": {"by_element": {"Ba": {"mean_bond_A": 2.826, "shortest_bond_A": 2.757, "coordination": 11.8, "largest_shift_A": 0.13, "mean_PBEsol_born_charge_along_a_b_c_e": [2.89, 2.75, 2.68]}, "Ca": {"mean_bond_A": 2.585, "shortest_bond_A": 2.462, "coordination": 8.7, "largest_shift_A": 0.41, "mean_PBEsol_born_charge_along_a_b_c_e": [2.58, 2.53, 2.56]}, "Ti": {"mean_bond_A": 1.93, "shortest_bond_A": 1.816, "coordination": 5.3, "largest_shift_A": 0.21, "mean_PBEsol_born_charge_along_a_b_c_e": [5.45, 6.83, 6.8]}, "O": {"largest_shift_A": 0.12, "mean_PBEsol_born_charge_along_a_b_c_e": [-2.73, -3.15, -3.14]}}, "framework's_bonds": {"ideal": 48, "lost": 0, "new": 0}, "valence_edge": {"over_the_mean_potential_at_the_oxygen_cores_eV": 122.26, "elements'_shares": {"O": 0.99}}, "conduction_edge": {"over_the_mean_potential_at_the_oxygen_cores_eV": 124.66, "elements'_shares": {"Ti": 0.96}}}, "changes": {"from": "perovskite BaTiO₃, stress-free", "1000 over the mean static permittivity": {"r²SCAN+rVV10": -9.8, "PBEsol": -5.1, "LDA": -7.1, "methods_agree_on_the_sign": "yes"}, "the gap, in eV": {"r²SCAN+rVV10": -0.35, "PBEsol": -0.3, "LDA": 0.14, "HSE06": -0.34, "dielectric-dependent hybrid": -0.34, "methods_agree_on_the_sign": "no"}}, "r²SCAN+rVV10_structure": {"cell_A": [[8.068, 0.0, 0.0], [0.0, 7.781, 0.0], [0.0, 0.0, 7.769]], "fractional_positions": {"Ba": "0.9958 0.0000 0.0000; 0.9958 0.5000 0.0000; 0.4958 0.0000 0.0000; 0.4958 0.5000 0.0000", "Ca": "0.9611 0.0000 0.5000; 0.9611 0.5000 0.5000; 0.4611 0.0000 0.5000; 0.4611 0.5000 0.5000", "Ti": "0.2363 0.2500 0.2579; 0.2363 0.2500 0.7421; 0.2363 0.7500 0.2579; 0.2363 0.7500 0.7421; 0.7363 0.2500 0.2579; 0.7363 0.2500 0.7421; 0.7363 0.7500 0.2579; 0.7363 0.7500 0.7421", "O": "0.2536 0.2500 0.0000; 0.0113 0.2500 0.2655; 0.2609 0.0000 0.2609; 0.2723 0.2500 0.5000; 0.0113 0.2500 0.7345; 0.2609 0.0000 0.7391; 0.2536 0.7500 0.0000; 0.0113 0.7500 0.2655; 0.2609 0.5000 0.2609; 0.2723 0.7500 0.5000; 0.0113 0.7500 0.7345; 0.2609 0.5000 0.7391; 0.7536 0.2500 0.0000; 0.5113 0.2500 0.2655; 0.7609 0.0000 0.2609; 0.7723 0.2500 0.5000; 0.5113 0.2500 0.7345; 0.7609 0.0000 0.7391; 0.7536 0.7500 0.0000; 0.5113 0.7500 0.2655; 0.7609 0.5000 0.2609; 0.7723 0.7500 0.5000; 0.5113 0.7500 0.7345; 0.7609 0.5000 0.7391"}}, "notes_on_the_results": {"doubts": ["In the LDA a vibration that carries a dipole is so soft that the static permittivity normal to the layers is uncertain by more than 20%.", "The functionals differ more than twofold on the static permittivity normal to the layers.", "In the LDA a field of 1 MV/cm seems to switch the cell to another polarisation or form, which may even lie slightly lower, so the permittivity between the fields includes that jump, and may not be reversible.", "In r²SCAN+rVV10, PBEsol and the LDA the cell is polar, so its permittivity may be a frozen ferroelectric's, and far from that at room temperature.", "In PBEsol a vibration is so flat that the space group, and the directions of any tilts or polarisation, aren't settled."]}, "run_times": ["a search with the learned potential PET-MAD, 3 runs (20 to 40 atoms): 81 to 237 s each on 16 vCPUs (AMD EPYC, Intel Xeon).", "PBEsol relaxation in VASP, 5 runs (40 atoms): 227 to 778 s each on 32 vCPUs (AMD EPYC, Intel Xeon).", "PBEsol forces on displaced atoms in VASP, 5 runs (40 atoms): 802 to 1,733 s each on 32 vCPUs (AMD EPYC, Intel Xeon).", "r²SCAN+rVV10 relaxation in VASP, 3 runs (40 atoms): 1,173 to 1,442 s each on 32 vCPUs (AMD EPYC, Intel Xeon).", "PBEsol permittivity and Born charges by perturbation theory in VASP, 3 runs (40 atoms): 1,963 to 2,492 s each on 32 vCPUs (AMD EPYC, Intel Xeon).", "r²SCAN+rVV10 forces on displaced atoms in VASP, 3 runs (40 atoms): 1,047 to 1,384 s each on 32 vCPUs (AMD EPYC, Intel Xeon).", "LDA relaxation in VASP, 4 runs (40 atoms): 532 to 888 s each on 32 vCPUs (AMD EPYC, Intel Xeon).", "LDA forces on displaced atoms in VASP, 5 runs (40 atoms): 454 to 1,542 s each on 32 vCPUs (AMD EPYC, Intel Xeon).", "r²SCAN+rVV10 relaxation under constant forces in VASP (40 atoms): 1,885 s on 32 vCPUs (AMD EPYC).", "r²SCAN+rVV10 levels on a fine mesh in VASP (40 atoms): 696 s on 32 vCPUs (Intel Xeon).", "PBEsol relaxation under constant forces in VASP (40 atoms): 444 s on 32 vCPUs (AMD EPYC).", "PBEsol levels on a fine mesh in VASP, 2 runs (40 atoms): 497 to 560 s each on 32 vCPUs (AMD EPYC).", "LDA permittivity and Born charges by perturbation theory in VASP (40 atoms): 2,229 s on 32 vCPUs (Intel Xeon).", "LDA relaxation under constant forces in VASP, 2 runs (40 atoms): 635 to 983 s each on 32 vCPUs (AMD EPYC).", "LDA levels on a fine mesh in VASP (40 atoms): 441 s on 32 vCPUs (Intel Xeon).", "HSE06 single point in VASP, 3 runs (20 to 40 atoms): 410 to 1,203 s each on 32 vCPUs (AMD EPYC).", "dielectric-dependent hybrid single point in VASP (40 atoms): 882 s on 32 vCPUs (Intel Xeon).", "PBEsol relaxation in VASP, 6 runs (20 atoms): 103 to 265 s each on 16 vCPUs (AMD EPYC, Intel Xeon).", "PBEsol forces on displaced atoms in VASP, 4 runs (20 atoms): 582 to 845 s each on 16 vCPUs (AMD EPYC).", "r²SCAN+rVV10 relaxation in VASP, 2 runs (20 atoms): 628 to 630 s each on 16 vCPUs (AMD EPYC).", "PBEsol permittivity and Born charges by perturbation theory in VASP, 2 runs (20 atoms): 872 to 1,120 s each on 16 vCPUs (AMD EPYC, Intel Xeon).", "r²SCAN+rVV10 forces on displaced atoms in VASP, 5 runs (20 atoms): 498 to 1,066 s each on 16 vCPUs (AMD EPYC, Intel Xeon).", "LDA relaxation in VASP, 2 runs (20 atoms): 141 to 174 s each on 16 vCPUs (AMD EPYC, Intel Xeon).", "LDA forces on displaced atoms in VASP, 3 runs (20 atoms): 151 to 623 s each on 16 vCPUs (AMD EPYC).", "PBEsol levels on a fine mesh in VASP, 2 runs (20 atoms): 107 to 291 s each on 16 vCPUs (AMD EPYC, Intel Xeon)."]}